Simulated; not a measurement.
{"title": "Selective deposition: Ru(tmm)(CO)₃ [tricarbonyl(trimethylenemethane)ruthenium] on a layer of the inhibitor hexyne [3-hexyne] on Cu₂O(100) with 5.6 bridging OH per nm² (a model of copper's native oxide)", "layer": {"each_molecule_binds_by": "hexyne + H* → C₆H₁₁*", "molecules_in_the_full_cell": 4, "molecules_per_nm2": 2.8, "note": "The layer is taken as given here, whether or not it would form and last at a process's temperature."}, "notation": "A star marks what is bound to the surface, and an inhibitor's group is written as its formula in square brackets.", "series": [{"series": "Selective deposition: Ru(tmm)(CO)₃ [tricarbonyl(trimethylenemethane)ruthenium] on a layer of hexyne [3-hexyne] on each surface", "what_changes": "the surface"}, {"series": "Selective deposition: each precursor on a layer of hexyne [3-hexyne] on Cu₂O(100) with 5.6 bridging OH per nm² (a model of copper's native oxide)", "what_changes": "the precursor"}, {"series": "Selective deposition: Ru(tmm)(CO)₃ [tricarbonyl(trimethylenemethane)ruthenium] on a layer of each inhibitor on Cu₂O(100) with 5.6 bridging OH per nm² (a model of copper's native oxide)", "what_changes": "the inhibitor"}], "method": {"slab": "The slab was cut from the bulk crystal, with 4 planes of Cu, and an H on each outer O of both sides, so that every Cu is Cu(I) with two bonds. The whole slab was relaxed, and its lower half then held. Three anneals of 1.5 ps from 550 K in r²SCAN+rVV10 found no lower form. Learned potentials proposed the layer's packing. For this record DFT relaxed all but the 56 held atoms of the slab's 184 (Cu₆₄C₂₄H₅₆O₄₀), in a periodic cell of 11.96 by 11.96 Å at 90° (1.43 nm²) that is 30 Å high. Those atoms and that height are the full layer's.", "dft": "Plane-wave PAW DFT, with a cutoff of 540 eV (around which the plane waves fade out), the Γ point alone, Gaussian smearing of 0.01 eV and a dipole correction. Each gas is one molecule in a box, at the same cutoff. Structures were converged on r²SCAN+rVV10's own forces, to 0.05 eV/Å, or at worst 0.1, unless a doubt says otherwise, by our optimiser, in which a learned potential only chooses the next point. Each energy is then a single point with a search for lower electronic states, magnetic ones included. The values in HSE06-D3(BJ), optB88-vdW and rev-vdW-DF2 are such single points on r²SCAN+rVV10's structures, and not those methods' own minima or saddles.", "search": "The structures were proposed by the potential PET-MAD (PET-MAD-S 1.6, learned from r²SCAN without spin), with D3(BJ) added. For binding, the whole precursor was dropped on the layer from up to 28 starts, and the lowest were briefly annealed with the layer. A reaction's own start counts as bound too, unless the potential's way in to it has a hump that would hinder it. A lower start behind such a hump is noted, or listed as a reaction if it binds by over 1.8 eV. Each search's energies count from the lowest, in DFT, of a few forms of the layer alone, among them any lower one that it had itself made. These reactions were searched, unless a note says otherwise: the sort that is fastest on the clean face and up to two others, at the roomiest places that the layer leaves, and the likeliest of a few sorts of attack on the inhibitor. For each, the precursor was lowered into the layer from up to 28 starts, held with its bonds half made, and annealed. The lowest structures were climbed to saddles, or scanned along those bonds. Where the top was low, the precursor was also drawn back out by stages, to look for a higher point on its way in. DFT then converged the best path's top and its products, but didn't follow the path between them. A saddle has a negative curvature in DFT along the reacting bonds, and may have soft unstable motions besides. Where none was reached, the top is a structure that springs held, without the springs' energy, which can lie above or below the true saddle. Where the way in has a top too, the values are for the one whose free energy at 500 K is estimated to be higher, and each rate takes whichever is higher by its own method and temperature. A second learned potential also annealed some of the best structures, and its structure is used where DFT found that clearly lower. A lower pose or path, or another reaction altogether, may exist.", "states": "All of these are r²SCAN+rVV10's, unless a key names another method. An atom's number is its place in the cell, and a bonded neighbour is any atom within about 1.3 times the sum of the covalent radii, which at a saddle can be a mere contact. Energies count from the surface before the step, with any arriving gas far away. A slab's gap and edges are those of the whole thin slab at its k-points, surface states and underside included, so they aren't the material's own. The dipole is the whole cell's, and is positive where its positive end is on top. The room above a site is the mean distance to the inhibitors' nearest heavy atom from points 1.5, 3 and 4.5 Å above it, each counted up to 6 Å. Positions are those of the precursor and the atoms that hold it, with the vacuum along +z.", "rates": "Rates are by transition-state theory, from each named method's energies on r²SCAN+rVV10's structures, with a value for each temperature. The spread is the range of the methods' logarithms. rev-vdW-DF2 and optB88-vdW are close kin, so their agreement shows little. Gases are ideal, with their translation, rigid rotation, symmetry number and spin. Calculated vibrations are r²SCAN+rVV10's harmonic ones, of the whole molecule and of the surface's light atoms that it engages. A small imaginary one counts as real, and any under 50 cm⁻¹ is raised to that. Estimated vibrations come from a rule of ours, which turns a gas's rigid motions into soft vibrations and is fitted to calculated ones, so their prefactors are only typical ones. On 919 calculated states, most of them outside that fit, it misses the free energy's thermal part by 12% on average (about 13-fold in a rate at 280 °C), and by far more with bulky ligands, so it's shifted to match a like calculated state where there is one. For a bulky precursor that is bonded or reacting on an insulator's layer, that shift instead comes from fits of ours to how tightly its structure is held, made on about 4,000 calculated states. With each face left out in turn, they miss those states' thermal part by 5% on average (about threefold in a rate at 250 °C). They're less sure in the most crowded states, and at a top that is no saddle. Every site is taken to cover 0.2 nm², to match the calculated one, to ignore its neighbours and to trap each molecule that strikes it while it's empty. Desorption follows from that by detailed balance. “At once” marks a constant over kT/h, about 10¹³ s⁻¹, where this theory fails and no spread is given. A reaction's rate is how fast an unreacted site is converted for good, if that were its only reaction. A product can fall back until its by-product leaves, or until a further step uses it up, which is assumed to take a second. Only the time that a site spends unreacted is counted, so a rate can exceed that step's. The rate includes the wait for a molecule, so it can't exceed the collisions, and methods that all reach that limit may still differ on the barrier. Tunnelling, other conformers and a weakly bound molecule's free gliding are left out, so the spread isn't the whole error. These are single steps on an ideal face, and not rates of growth."}, "known_errors": ["This method's transition states missed our check against measurements: r²SCAN+rVV10 put 18 of 19, mostly of small molecules on silicon and metals, lower against the gas than experiments do, and was off by 0.38 eV on average (76% of their mean size, or 3.7 decades in a rate at 250 °C), and rev-vdW-DF2 by 0.30 eV (59%). A second check judged r²SCAN+rVV10's mean errors by pass marks that we fixed beforehand. Its measurements are mostly of small molecules, and its desorptions mostly of weakly bound ones, near 200 K. The 55 free-energy barriers to desorption from metals were 22% off, mostly too high, which passes, but is no better than guessing one value for all (rev-vdW-DF2 was 30% off, mostly too low, and misses). Without Au and Ag r²SCAN+rVV10's error is 32%, which would miss. The 31 on bare oxides and graphite were 18% off, which passes (rev-vdW-DF2 was 29% off, and misses). The 20 prefactors of desorption were 1.5 decades off, mostly too high, which only just passes, but is no better than guessing one value for all. The 16 free-energy barriers to a first reaction on metals were 26% off, mostly too low, which misses (rev-vdW-DF2 was 26% off, mostly too low, and misses). The 14 free-energy barriers to a layer's decomposition on metals were 51% off, mostly too high, which misses, and is no better than guessing one value for all (rev-vdW-DF2 was 50% off, and misses). The worst was four times too high, in a perfect layer that left its fragments no free site, and 3 more layers gave no value. The 10 chances that a precursor reacts at a collision were 4.2 decades off, too high in 8, which misses, and is no better than guessing one value for all (rev-vdW-DF2 was 4.0 decades off, too high in 8, and misses). About half of those references are our estimates from the dose that saturates a face, whereas the calculation is for its best site. The 12 chances that H₂ or CH₄ reacts at a collision with a metal were 1.6 decades off, too high in 12, which passes (rev-vdW-DF2 was 1.0 decades off, too high in 10, and passes). The 43 full layers' densities were 27% off, which misses. On metals the outcome was right for 42 of 43 molecules that react on heating, and 18 of 27 that leave whole, which misses. Another 5 of its slowest cases hadn't ended. No rate was checked for a precursor of Mo, Ru or Hf, on a native oxide, or for any precursor on a layer.", "The layer is one packing in a small periodic cell, on an ideal slab, and a missing molecule repeats in every cell. A real layer has a range of gaps, and boundaries and dirt, and can spread aside to make room. A co-reactant can also change it, as by hydrolysing a silane's remaining ligands. So these numbers don't say whether a real film grows. No barrier in a layer has been checked against a measurement.", "Forty cases on layers were searched again, from another seed and with twice the effort. In r²SCAN+rVV10, 76 bound states moved by 0.06 eV on average (5% of the binding), and three were lower by 0.2 to 0.9 eV. 126 reactions' tops moved by 0.15 eV (13% of their mean distance from the gas's level): 12 were lower by 0.2 to 1.3 eV, and 14 higher by 0.2 to 1.0. So the fastest rate at 250 °C moved over a hundredfold on 17 of 75 faces. Both searches share their potentials and their rules for sites, and can miss the same path.", "Outside the rates, energies are electronic ones, extrapolated to no smearing, with no zero-point, thermal or entropy terms and no spin–orbit coupling. They hold for this slab and coverage, and the slab's size wasn't varied for this case.", "These are calculated steps on ideal slabs, and no forecast of whether or where a film grows, even where the methods agree. A rule that we built on such steps called 22 of 50 published cases of selective deposition rightly (44%), where always saying “no selectivity” gets 25."], "doubts": ["A real native oxide is disordered, can have Cu(II) at its top, and has the metal beneath it. This slab has none of those, and no Cu that lacks a bond."], "on_the_full_layer": {"the_layer_alone": {"room_above_the_roomiest_site_Å": 3.0, "gap_eV": {"r²SCAN+rVV10": 1.12, "HSE06-D3(BJ)": 2.34}, "band_edges_from_the_vacuum_eV": {"r²SCAN+rVV10": {"highest_filled": -3.8, "lowest_empty": -2.68}, "HSE06-D3(BJ)": {"highest_filled": -4.57, "lowest_empty": -2.23}}, "dipole_e_Å": 0.28}, "binding": {"value": {"quantity": "adsorption energy of the whole precursor, which is negative where it binds", "eV": {"r²SCAN+rVV10": -0.53, "HSE06-D3(BJ)": -0.49, "optB88-vdW": -0.66, "rev-vdW-DF2": -0.42}, "agreement": "The slab's 4 methods with dispersion agree on the sign, and span 0.24 eV, or 45% of r²SCAN+rVV10's value."}, "held_by": "hydrogen bonding of its O to the face's H", "shortest_distances_Å": {"its O to the face's H": 2.19}, "height_of_its_Ru_above_the_undisturbed_layer's_highest_heavy_atom_Å": 1.4, "bader_charge_of_the_bound_molecule_e": -0.01}, "reactions": [{"sort": "loss of its CO to the gas", "equation": "Ru(tmm)(CO)₃ → Ru(tmm)(CO)₂* + CO"}, {"sort": "addition of the face's O–H to its tmm ligand and its Ru", "equation": "O–H* + Ru(tmm)(CO)₃ → O–Ru(CO)₃(tmm·H)*"}], "not_searched": ["No attack on the inhibitor was searched, since none of the usual sorts suits it and this precursor.", "The clean face's reaction Ru(tmm)(CO)₃ → C₇H₅O₃Ru* + H*, by C–H scission wasn't searched here."], "rates": {"celsius": [150, 250, 350], "gas_pressure_Pa": 10, "log10_collisions_with_a_site_per_second": [4.2, 4.2, 4.1], "the_whole_molecule": {"vibrations": "estimated", "entropy_of_adsorption_J_per_mol_K_at_250_C_and_1_bar": -184, "desorption": {"log10_rate_constant_per_second": {"r²SCAN+rVV10": [12.6, "at once", "at once"], "rev-vdW-DF2": ["at once", "at once", "at once"], "optB88-vdW": [11.0, 12.3, 13.1], "HSE06-D3(BJ)": ["at once", "at once", "at once"]}}, "log10_share_of_sites_taken_if_it_did_not_react": {"r²SCAN+rVV10": [-8.4, -9.4, -10.1], "rev-vdW-DF2": [-9.7, -10.5, -10.9], "optB88-vdW": [-6.8, -8.1, -9.0], "HSE06-D3(BJ)": [-8.8, -9.7, -10.3], "spread": [2.9, 2.4, 1.9]}}, "reactions": [{"equation": "Ru(tmm)(CO)₃ → Ru(tmm)(CO)₂* + CO"}, {"equation": "O–H* + Ru(tmm)(CO)₃ → O–Ru(CO)₃(tmm·H)*"}]}}, "on_the_layer_with_one_molecule_missing": {"the_layer_alone": {"room_above_the_roomiest_site_Å": 3.8, "gap_eV": {"r²SCAN+rVV10": 1.14, "HSE06-D3(BJ)": 2.36}, "band_edges_from_the_vacuum_eV": {"r²SCAN+rVV10": {"highest_filled": -3.79, "lowest_empty": -2.65}, "HSE06-D3(BJ)": {"highest_filled": -4.55, "lowest_empty": -2.19}}, "dipole_e_Å": 0.3}, "binding": {"value": {"quantity": "adsorption energy of the whole precursor, which is negative where it binds", "eV": {"r²SCAN+rVV10": -0.83, "HSE06-D3(BJ)": -0.9, "optB88-vdW": -1.01, "rev-vdW-DF2": -0.66}, "agreement": "The slab's 4 methods with dispersion agree on the sign, and span 0.35 eV, or 42% of r²SCAN+rVV10's value."}, "held_by": "no bond or hydrogen bond, going by distances", "shortest_distances_Å": {"its H to the face's Cu": 2.59}, "height_of_its_Ru_above_the_undisturbed_layer's_highest_heavy_atom_Å": -0.5, "bader_charge_of_the_bound_molecule_e": -0.04}, "reactions": [{"sort": "loss of its CO to the gas", "equation": "Ru(tmm)(CO)₃ → Ru(tmm)(CO)₂* + CO", "outcome": "DFT converged a saddle, which in the learned potential leads from the whole precursor to the products. On the way in between the inhibitors, the potential found no hump that lay above both its own top of the reaction and a level 1.1 eV under the gas.", "values": [{"quantity": "energy of the saddle, from the layer and the gas apart", "eV": {"r²SCAN+rVV10": 0.87, "HSE06-D3(BJ)": 1.36, "optB88-vdW": 0.97, "rev-vdW-DF2": 1.31}, "agreement": "The slab's 4 methods with dispersion agree on the sign, and span 0.49 eV, or 56% of r²SCAN+rVV10's value."}, {"quantity": "barrier, from the bound precursor to the saddle", "eV": {"r²SCAN+rVV10": 1.7, "HSE06-D3(BJ)": 2.26, "optB88-vdW": 1.98, "rev-vdW-DF2": 1.98}, "agreement": "The slab's 4 methods with dispersion span 0.56 eV, or 33% of r²SCAN+rVV10's value."}, {"quantity": "that top less the same reaction's on the clean face, each from its own reactants apart, in its own cell and at its own best site, which needn't be the same one", "eV": {"r²SCAN+rVV10": 0.41, "HSE06-D3(BJ)": 0.34, "optB88-vdW": 0.3, "rev-vdW-DF2": 0.39}, "agreement": "The slab's 4 methods with dispersion agree on the sign, and span 0.11 eV, or 27% of r²SCAN+rVV10's value."}, {"quantity": "reaction energy with all the products on the surface, from the layer and the gas apart", "eV": {"r²SCAN+rVV10": 0.56, "HSE06-D3(BJ)": 0.93, "optB88-vdW": 0.61, "rev-vdW-DF2": 0.97}, "agreement": "The slab's 4 methods with dispersion agree on the sign, and span 0.41 eV, or 73% of r²SCAN+rVV10's value."}, {"quantity": "reaction energy with its last product in the gas, from the layer and the gas apart", "eV": {"r²SCAN+rVV10": 1.3, "HSE06-D3(BJ)": 1.26, "optB88-vdW": 1.15, "rev-vdW-DF2": 1.46}, "agreement": "The slab's 4 methods with dispersion agree on the sign, and span 0.31 eV, or 24% of r²SCAN+rVV10's value."}], "states": [{"state": "the reaction's top", "energy_eV": 0.87, "lengths_Å": {"Ru169–O100": 2.85, "Ru169–C182": 3.31}, "height_of_its_Ru_above_the_undisturbed_layer's_highest_heavy_atom_Å": -2.3, "other_changes_among_the_surface's_own_bonds": "Cu83–O99 parted", "bonded_neighbours_Å": {"O100": "H114 0.97, Cu92 1.89, Cu84 1.90", "Ru169": "C180 1.87, C184 1.89, C171 2.07, C172 2.15, C170 2.25, C173 2.29, Cu84 2.87", "C182": "O183 1.14, Cu84 1.78"}, "bader_charges_e": {"O100": -1.18, "Ru169": 0.78, "C182": 1.04}, "gap_eV": {"r²SCAN+rVV10": 0.98, "HSE06-D3(BJ)": 1.98}, "dipole_e_Å": 0.25}, {"state": "the products on the surface", "energy_eV": 0.56, "lengths_Å": {"Ru169–O100": 2.28, "Ru169–C182": 3.87}, "height_of_its_Ru_above_the_undisturbed_layer's_highest_heavy_atom_Å": -2.3, "bonded_neighbours_Å": {"O100": "H114 0.97, Cu92 1.89, Cu84 2.01, Ru169 2.28", "Ru169": "C180 1.86, C184 1.89, C171 2.07, C172 2.16, C170 2.24, C173 2.27, O100 2.28", "C182": "O183 1.14, Cu84 1.77"}, "bader_charges_e": {"O100": -1.19, "Ru169": 0.92, "C182": 1.05}, "gap_eV": {"r²SCAN+rVV10": 1.08, "HSE06-D3(BJ)": 2.23}, "dipole_e_Å": 0.17}, {"state": "the surface without what leaves", "energy_eV": 1.3, "lengths_Å": {"Ru169–O100": 2.26}, "height_of_its_Ru_above_the_undisturbed_layer's_highest_heavy_atom_Å": -2.2, "bonded_neighbours_Å": {"O100": "H114 0.97, Cu84 1.87, Cu92 1.88, Ru169 2.26", "Ru169": "C180 1.86, C184 1.88, C171 2.07, C172 2.16, C170 2.24, C173 2.26, O100 2.26"}, "bader_charges_e": {"O100": -1.18, "Ru169": 0.92}, "gap_eV": {"r²SCAN+rVV10": 1.04, "HSE06-D3(BJ)": 2.19}, "dipole_e_Å": 0.11}], "positions_Å": {"the reaction's top": "Cu84 6.15 5.05 15.02; Cu92 5.69 1.99 13.81; O100 5.07 3.52 14.72; H114 4.63 3.18 15.52; Ru169 6.88 2.97 16.87; C170 4.93 2.56 17.92; C171 6.00 3.03 18.74; C172 7.11 2.11 18.82; C173 6.38 4.39 18.60; H174 4.13 3.25 17.68; H175 4.66 1.52 17.96; H176 8.01 2.42 19.33; H177 6.91 1.04 18.85; H178 7.26 4.76 19.12; H179 5.62 5.12 18.35; C180 6.90 1.29 16.05; O181 6.91 0.13 15.92; C182 6.77 6.22 16.21; O183 7.12 7.00 16.97; C184 8.71 3.43 16.74; O185 9.83 3.63 16.89"}}, {"sort": "addition of the face's O–H to its tmm ligand and its Ru", "equation": "O–H* + Ru(tmm)(CO)₃ → O–Ru(CO)₃(tmm·H)*"}], "not_searched": ["No attack on the inhibitor was searched, since none of the usual sorts suits it and this precursor.", "The clean face's reaction Ru(tmm)(CO)₃ → C₇H₅O₃Ru* + H*, by C–H scission wasn't searched here."], "rates": {"celsius": [150, 250, 350], "gas_pressure_Pa": 10, "log10_collisions_with_a_site_per_second": [4.2, 4.2, 4.1], "the_whole_molecule": {"vibrations": "estimated", "entropy_of_adsorption_J_per_mol_K_at_250_C_and_1_bar": -184, "desorption": {"log10_prefactor_per_second_at_250_C": 17.6, "arrhenius_activation_energy_eV_at_250_C": {"r²SCAN+rVV10": 0.72, "rev-vdW-DF2": 0.55, "optB88-vdW": 0.9, "HSE06-D3(BJ)": 0.79}, "log10_rate_constant_per_second": {"r²SCAN+rVV10": [9.0, 10.6, 11.7], "rev-vdW-DF2": [11.0, 12.3, 13.1], "optB88-vdW": [6.8, 8.9, 10.3], "HSE06-D3(BJ)": [8.2, 10.0, 11.2], "spread": [4.2, 3.4, 2.8]}}, "log10_share_of_sites_taken_if_it_did_not_react": {"r²SCAN+rVV10": [-4.7, -6.4, -7.6], "rev-vdW-DF2": [-6.8, -8.1, -9.0], "optB88-vdW": [-2.6, -4.7, -6.1], "HSE06-D3(BJ)": [-3.9, -5.8, -7.0], "spread": [4.2, 3.4, 2.9]}}, "reactions": [{"equation": "Ru(tmm)(CO)₃ → Ru(tmm)(CO)₂* + CO", "vibrations": "calculated and estimated", "over_its_transition_state_from_the_bound_molecule": {"log10_prefactor_per_second_at_250_C": 11.8, "arrhenius_activation_energy_eV_at_250_C": {"r²SCAN+rVV10": 1.69, "rev-vdW-DF2": 1.96, "optB88-vdW": 1.96, "HSE06-D3(BJ)": 2.25}, "log10_rate_constant_per_second": {"r²SCAN+rVV10": [-8.3, -4.5, -1.9], "rev-vdW-DF2": [-11.6, -7.1, -4.1], "optB88-vdW": [-11.6, -7.1, -4.1], "HSE06-D3(BJ)": [-15.0, -9.9, -6.4], "spread": [6.7, 5.4, 4.5]}}, "log10_reverse_rate_constant_per_second": {"r²SCAN+rVV10": [8.5, 9.2, 9.7], "rev-vdW-DF2": [8.2, 9.0, 9.5], "optB88-vdW": [8.0, 8.8, 9.4], "HSE06-D3(BJ)": [7.1, 8.1, 8.7], "spread": [1.4, 1.1, 1.0]}, "desorption_of_its_by_product": {"log10_prefactor_per_second_at_250_C": 15.7, "arrhenius_activation_energy_eV_at_250_C": {"r²SCAN+rVV10": 0.64, "rev-vdW-DF2": 0.39, "optB88-vdW": 0.44}, "log10_rate_constant_per_second": {"r²SCAN+rVV10": [8.0, 9.5, 10.5], "rev-vdW-DF2": [11.1, 12.0, 12.6], "optB88-vdW": [10.5, 11.5, 12.2], "HSE06-D3(BJ)": ["at once", "at once", "at once"]}}, "log10_chance_that_a_colliding_molecule_reacts_before_it_leaves": {"r²SCAN+rVV10": [-17.9, -15.3, -13.7], "rev-vdW-DF2": [-22.6, -19.4, -17.2], "optB88-vdW": [-18.4, -16.0, -14.4], "HSE06-D3(BJ)": [-23.2, -19.9, -17.6], "spread": [5.3, 4.6, 3.9]}, "log10_rate_per_site_per_second_if_it_were_the_only_reaction": {"r²SCAN+rVV10": [-13.7, -11.1, -9.5], "rev-vdW-DF2": [-18.4, -15.2, -13.1], "optB88-vdW": [-14.2, -11.9, -10.2], "HSE06-D3(BJ)": [-19.0, -15.7, -13.5], "spread": [5.3, 4.6, 4.0]}}, {"equation": "O–H* + Ru(tmm)(CO)₃ → O–Ru(CO)₃(tmm·H)*"}]}}, "run_times": ["annealing of the layer with the learned potential PET-MAD and D3(BJ), 2 runs (168 to 184 atoms): 1,034 to 1,365 s each on 16 vCPUs (AMD EPYC).", "search for the precursor's poses on the layer with the learned potential PET-MAD and D3(BJ), 2 runs (185 to 201 atoms): 935 to 1,038 s each on 16 vCPUs (AMD EPYC).", "search for the precursor's reaction in the layer with the learned potential PET-MAD and D3(BJ), 4 runs (185 to 201 atoms): 3,949 to 7,025 s each on 16 vCPUs (AMD EPYC).", "r²SCAN+rVV10 relaxation of a molecule in the DFT code, with the learned potential PET-MAD choosing the steps, 2 runs (2 to 17 atoms): 14 to 42 s each on 8 vCPUs (AMD EPYC).", "r²SCAN+rVV10 single point of a molecule in the DFT code, with a search for lower electronic states, 2 runs (2 to 17 atoms): 18 to 45 s each on 8 vCPUs (AMD EPYC).", "r²SCAN+rVV10 relaxation, with the learned potential PET-MAD choosing the steps, 23 runs (168 to 201 atoms): 31 to 428 s each on 16 vCPUs (AMD EPYC, Intel Xeon).", "anneals by molecular dynamics, and relaxations with a learned potential, and not DFT, 8 runs (185 to 201 atoms): 109 to 305 s each on one shared H100.", "r²SCAN+rVV10 single point, with a search for lower electronic states, 14 runs (168 to 201 atoms): 249 to 1,447 s each on 16 vCPUs (AMD EPYC, Intel Xeon).", "r²SCAN+rVV10 search for a saddle in the DFT code, with the learned potential PET-MAD choosing the steps, 8 runs (185 to 201 atoms): 130 to 1,147 s each on 16 vCPUs (AMD EPYC, Intel Xeon).", "rev-vdW-DF2 single point, with a search for lower electronic states, 2 runs (168 to 184 atoms): 90 to 309 s each on 16 vCPUs (AMD EPYC, Intel Xeon).", "optB88-vdW single point, with a search for lower electronic states, 2 runs (168 to 184 atoms): 319 to 366 s each on 16 vCPUs (Intel Xeon).", "HSE06-D3(BJ) single point, with a search for lower electronic states, 2 runs (168 to 184 atoms): 744 to 2,534 s each on 16 vCPUs (AMD EPYC, Intel Xeon).", "rev-vdW-DF2 single point of a molecule in the DFT code, with a search for lower electronic states, 2 runs (2 to 17 atoms): 12 to 36 s each on 8 vCPUs (AMD EPYC).", "optB88-vdW single point of a molecule in the DFT code, with a search for lower electronic states, 2 runs (2 to 17 atoms): 10 to 38 s each on 8 vCPUs (AMD EPYC).", "HSE06-D3(BJ) single point of a molecule in the DFT code, with a search for lower electronic states (17 atoms): 16 s on one H200.", "HSE06-D3(BJ) single point of a molecule in the DFT code, with a search for lower electronic states (2 atoms): 11 s on 8 vCPUs (AMD EPYC).", "rev-vdW-DF2 single points on 6 structures in the DFT code, with a search for lower electronic states, 2 runs (185 to 201 atoms): 487 to 561 s each on 16 vCPUs (AMD EPYC).", "optB88-vdW single points on 6 structures in the DFT code, with a search for lower electronic states, 2 runs (185 to 201 atoms): 525 to 1,611 s each on 16 vCPUs (AMD EPYC, Intel Xeon).", "HSE06-D3(BJ) single points on 6 structures in the DFT code, with a search for lower electronic states, 2 runs (185 to 201 atoms): 4,678 to 22,670 s each on 16 vCPUs (AMD EPYC, Intel Xeon).", "r²SCAN+rVV10 force constants by finite differences in the DFT code, 3 runs (168 to 185 atoms): 1,302 to 4,000 s each on 16 vCPUs (AMD EPYC, Intel Xeon).", "r²SCAN+rVV10 force constants by finite differences in the DFT code (17 atoms): 810 s on 8 vCPUs (AMD EPYC)."]}